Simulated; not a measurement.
{"formula": "MnPtZn4", "space_group": "Cmmm", "property": "magnetocrystalline anisotropy and orbital moments", "method": {"name": "r²SCAN with spin–orbit coupling, in the projected form, by second variation, summed by tetrahedra", "program": "dft", "known_error": "On 20 ferromagnetic metals in our tests, given their measured structures and orders, it had the measured easy direction for 16 and the anisotropy constant within a factor of two for 10, but another order can reverse its sign. r²SCAN has no unique form for spins that can tilt. On 60 random magnets with small cells, in the DFT code but with smearing, older PAW data and coarser k-meshes, the spin–orbit part in its multicollinear form, which we trust less, differed from the projected form's by a median of 21%, and had the other sign for 6. In the projected form, second variation came within 10% of self-consistent runs for 56 of the 58 of those that had both."}, "notes": ["With so heavy an element, second variation can be a third off a self-consistent result.", "The anisotropy is for 0 K, and includes the dipolar energy. We haven't tested the orbital moments against measurements.", "The remaining notes are on the crystal's structure and ground state.", "r²SCAN can give a metal moments that are too large, or that the real one lacks, and can choose the wrong order."], "caution": "The crystal's structure or ground state is in some doubt; see the notes after the results.", "values": {"anisotropy_constant_MJ_per_m3": 2.52, "anisotropy_energy_meV_per_magnetic_atom": 1.3, "easy_axis": "c", "hard_axis": "[4 −1 0]", "direction_is_clear_of_the_k_point_error": true, "orbital_moments_μB": {"spins along c": {"Mn": 0.015}, "spins along [1 0.46 0]": {"Mn": 0.018}}}, "structure": {"cell": {"a": 3.888, "b": 11.484, "c": 3.817}, "sites": [["Mn", "2a", 0, 0, 0], ["Pt", "2c", 0.5, 0, 0.5], ["Zn", "4i", 0, 0.3315, 0], ["Zn", "4j", 0, 0.1633, 0.5]], "relaxed_in": "r²SCAN", "starting_structure": "a calculated one from the Alexandria database"}, "ground_state": {"method": "r²SCAN", "program": "dft", "energy_above_hull_meV_per_atom": 45, "magnetic_order": "antiferromagnetic"}, "notes_on_the_results": {"notes": ["In the calculated order, spins are parallel out to 3.82 Å, and opposed in all of the Mn–Mn pairs at 3.89 Å and in all at 5.45 Å. The real crystal's pattern can be another.", "Spin–orbit coupling is added to the collinear state by second variation. In r²SCAN the spin moments within atomic spheres are Mn ±3.93 μB.", "The easiest direction is c. Spins along [1 0.46 0] cost 1.34 meV per magnetic atom more, and along [4 −1 0], the hardest, 1.75. The barrier between the first two is K = 2.52 MJ/m³, to within about 0.13 from the k-points and how they are summed. The order has less symmetry than the crystal, and this is for the domain whose spins are reversed by the shortest step along [1 −1 0] and kept by that along [110].", "In meV per magnetic atom, the energy along [1 0.46 0] less that along c is made of +1.30 from spin–orbit coupling in second variation with smearing, +0.01 from removing the smearing and +0.04 from the dipolar fields between the atoms (without a sample's shape). Half the change in each element's spin–orbit energy is Mn −0.12, Pt +1.31, Zn +0.02. That splits what two elements cause together equally between them, and would add up to the first part if second order were exact.", "Orbital moments are means over a site's atoms, projected on orthogonalised (Löwdin) atomic orbitals, in second variation, and positive where parallel to the atom's spin.", "The dipolar part is summed over the spin density of the run without spin–orbit coupling. It leaves out each atom's field on itself, taking an atom to be all the points that lie nearest to it.", "In its projected form, r²SCAN sees the spin density only along the direction that is being tested, so a tilt of the spins away from that direction has no exchange field.", "The finest k-mesh has 2,016 points. The directions' energies are summed on it by tetrahedra, which have no smearing but converge more slowly with the k-mesh. The density, the spin and orbital moments and the elements' shares have a Gaussian smearing of 0.1 eV. The PAW data and the cutoff, of 627 eV, are the defaults of the DFT code.", "The remaining notes are on the crystal's structure and ground state.", "In its magnetic order, a distortion strains the crystal by up to 0.3%, which is averaged out in the structure that is given."]}, "run_times": {"this_property": ["r²SCAN single point (12 atoms, 252 k-points, spin-polarised): 18 s on 8 vCPUs (Intel Xeon).", "NumPy and SciPy, dipolar sum over the spin density: 3 s on 8 vCPUs (Intel Xeon).", "r²SCAN single point with force-theorem magnetic anisotropy, continued from the converged state (12 atoms, 252 k-points, 2,016-point k-mesh for the non-self-consistent bands, spin-polarised): 3.7 min on 8 vCPUs (Intel Xeon).", "Together these used 33 vCPU-minutes."]}}